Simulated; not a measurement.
{"material": "amorphous Sr₀.₆La₀.₄O₀.₈₇N₀.₂₂ on GaN", "family": "amorphous insulators on GaN and silicon carbide", "design": {"channel": "GaN", "host": "Sr", "guest": "La", "share": 0.4, "nitrogen": 0.2}, "what": "one periodic stack of amorphous Sr₀.₆La₀.₄O₀.₈₇N₀.₂₂ and GaN(0001), with two interfaces", "formula": "Ga120La20Sr30H18N132O51", "method": "Quenched from the melt with the learned potential PET-MAD, and partly relaxed in r²SCAN with the channel's inner planes held. The barriers use this stack's line-up, HSE06 edges for the channel, and dielectric-dependent PBE0 edges for the vibrating glass. The channel is two mirrored halves, whose backs are capped with hydrogen and face each other across a gap.", "check_against_measurements": {"summary": "Barriers for holes were compared with 18 photoemission values from three groups, mostly of simple oxides on GaN. A change of insulator within one group's values was 0.63 eV off, against 1.03 eV for predicting no change, but among the metal oxides alone it was hardly better than predicting no change. Barriers for electrons failed the same check (1.6 eV off, no better than no change), and oxynitrides, the interface's own dipole and the other properties are unchecked.", "properties": {"barrier for holes": {"bar": "missed, with an error in a change of 0.63 eV, where 0.5 was allowed and predicting no change gives 1.03", "least_change_taken_as_resolved": "0.65 eV"}}, "failed": {"barrier for electrons": "an error in a change of 1.63 eV, against a bar of 0.50 and 1.60 for predicting no change"}}, "known_limit": "Against 12 measured cases on GaN and SiC, ten of this method's conduction edges were within about 0.8 eV, as often high as low. MgO's was about 3 eV too low, and that of an oxide of Al and Ti 1.5 eV too high. So a change in the barrier for electrons between insulators was no better than predicting none.", "caveats": ["By our own rule, a cell is partly crystallised if its cations' strongest Bragg peak is over half a perfect crystal's. Glassy ones have 0.15 to 0.4 of it, and some lie between.", "The hybrid's gaps of these glasses can miss those of real films by about 2 eV either way. Silica's is 9.9 eV against a measured 8.9 (Afanas'ev and Stesmans, 2000), and MgO's barriers on GaN are 2.3 eV for holes and 0.1 for electrons, against a measured 1.2 and 2.8 (Supardan and colleagues, 2019)."], "quench_ps": 13.8, "partly_crystallised": false, "strongest_bragg_peak_of_the_cations": 0.243, "barriers_ev": {"electrons": -0.507, "holes": -0.213}, "r2scan_gap_at_one_k_point_ev": 0.062, "largest_force_left_ev_angstrom": 0.289, "structure_from_learned_potential": {"lattice_angstrom": [[9.567, 5.524, 0.0], [-9.567, 5.524, 0.0], [0.0, 0.0, 52.888]], "sites_fractional": [["Ga", 0.01, 0.5046, 0.5324], ["Ga", 0.1776, 0.8597, 0.5316], ["Ga", 0.0014, 0.0193, 0.5296], ["Ga", 0.1479, 0.3127, 0.5289], ["Ga", 0.3403, 0.6749, 0.5342], ["Ga", 0.3241, 0.1454, 0.5314], ["Ga", 0.4861, 0.4855, 0.5337], ["Ga", 0.6602, 0.8263, 0.523], ["Ga", 0.5057, 0.0017, 0.5226], ["Ga", 0.6735, 0.3309, 0.5336], ["Ga", 0.8324, 0.6787, 0.5324], ["Ga", 0.8522, 0.1642, 0.5295], ["N", 0.1714, 0.6798, 0.5215], ["N", 0.342, 0.0001, 0.5145], ["N", 0.1747, 0.1661, 0.5162], ["N", 0.3225, 0.4926, 0.5211], ["N", 0.498, 0.8313, 0.5162], ["N", 0.4989, 0.3231, 0.5218], ["N", 0.6561, 0.6556, 0.5196], ["N", 0.8262, 0.9911, 0.5159], ["N", 0.679, 0.1676, 0.52], ["N", 0.8372, 0.5073, 0.5221], ["N", 0.0008, 0.8443, 0.5203], ["N", 0.9992, 0.3395, 0.5166], ["Ga", 0.1678, 0.6689, 0.4828], ["Ga", 0.3321, 1.0, 0.4789], ["Ga", 0.1685, 0.1671, 0.4801], ["Ga", 0.3318, 0.4991, 0.4826], ["Ga", 0.4977, 0.8312, 0.4791], ["Ga", 0.4992, 0.3312, 0.4829], ["Ga", 0.6654, 0.6625, 0.4809], ["Ga", 0.8339, 0.0002, 0.4793], ["Ga", 0.6704, 0.1696, 0.4809], ["Ga", 0.8347, 0.5011, 0.4827], ["Ga", 0.0004, 0.8347, 0.482], ["Ga", 0.0009, 0.3356, 0.4803], ["N", 0.0, 0.5, 0.4693], ["N", 0.1667, 0.8333, 0.4693], ["N", 0.0, 0.0, 0.4693], ["N", 0.1667, 0.3333, 0.4693], ["N", 0.3333, 0.6667, 0.4693], ["N", 0.3333, 0.1667, 0.4693], ["N", 0.5, 0.5, 0.4693], ["N", 0.6667, 0.8333, 0.4693], ["N", 0.5, 0.0, 0.4693], ["N", 0.6667, 0.3333, 0.4693], ["N", 0.8333, 0.6667, 0.4693], ["N", 0.8333, 0.1667, 0.4693], ["Ga", 0.0, 0.5, 0.4323], ["Ga", 0.1667, 0.8333, 0.4323], ["Ga", 0.0, 0.0, 0.4323], ["Ga", 0.1667, 0.3333, 0.4323], ["Ga", 0.3333, 0.6667, 0.4323], ["Ga", 0.3333, 0.1667, 0.4323], ["Ga", 0.5, 0.5, 0.4323], ["Ga", 0.6667, 0.8333, 0.4323], ["Ga", 0.5, 0.0, 0.4323], ["Ga", 0.6667, 0.3333, 0.4323], ["Ga", 0.8333, 0.6667, 0.4323], ["Ga", 0.8333, 0.1667, 0.4323], ["N", 0.1667, 0.6667, 0.4202], ["N", 0.3333, 1.0, 0.4202], ["N", 0.1667, 0.1667, 0.4202], ["N", 0.3333, 0.5, 0.4202], ["N", 0.5, 0.8333, 0.4202], ["N", 0.5, 0.3333, 0.4202], ["N", 0.6667, 0.6667, 0.4202], ["N", 0.8333, 1.0, 0.4202], ["N", 0.6667, 0.1667, 0.4202], ["N", 0.8333, 0.5, 0.4202], ["N", 0.0, 0.8333, 0.4202], ["N", 1.0, 0.3333, 0.4202], ["Ga", 0.1667, 0.6667, 0.3832], ["Ga", 0.3333, 1.0, 0.3832], ["Ga", 0.1667, 0.1667, 0.3832], ["Ga", 0.3333, 0.5, 0.3832], ["Ga", 0.5, 0.8333, 0.3832], ["Ga", 0.5, 0.3333, 0.3832], ["Ga", 0.6667, 0.6667, 0.3832], ["Ga", 0.8333, 1.0, 0.3832], ["Ga", 0.6667, 0.1667, 0.3832], ["Ga", 0.8333, 0.5, 0.3832], ["Ga", 0.0, 0.8333, 0.3832], ["Ga", 1.0, 0.3333, 0.3832], ["N", 0.0, 0.5, 0.3711], ["N", 0.1667, 0.8333, 0.3711], ["N", 0.0, 0.0, 0.3711], ["N", 0.1667, 0.3333, 0.3711], ["N", 0.3333, 0.6667, 0.3711], ["N", 0.3333, 0.1667, 0.3711], ["N", 0.5, 0.5, 0.3711], ["N", 0.6667, 0.8333, 0.3711], ["N", 0.5, 0.0, 0.3711], ["N", 0.6667, 0.3333, 0.3711], ["N", 0.8333, 0.6667, 0.3711], ["N", 0.8333, 0.1667, 0.3711], ["Ga", 0.0, 0.5, 0.3341], ["Ga", 0.1667, 0.8333, 0.3341], ["Ga", 0.0, 0.0, 0.3341], ["Ga", 0.1667, 0.3333, 0.3341], ["Ga", 0.3333, 0.6667, 0.3341], ["Ga", 0.3333, 0.1667, 0.3341], ["Ga", 0.5, 0.5, 0.3341], ["Ga", 0.6667, 0.8333, 0.3341], ["Ga", 0.5, 0.0, 0.3341], ["Ga", 0.6667, 0.3333, 0.3341], ["Ga", 0.8333, 0.6667, 0.3341], ["Ga", 0.8333, 0.1667, 0.3341], ["N", 0.1667, 0.6667, 0.322], ["N", 0.3333, 1.0, 0.322], ["N", 0.1667, 0.1667, 0.322], ["N", 0.3333, 0.5, 0.322], ["N", 0.5, 0.8333, 0.322], ["N", 0.5, 0.3333, 0.322], ["N", 0.6667, 0.6667, 0.322], ["N", 0.8333, 1.0, 0.322], ["N", 0.6667, 0.1667, 0.322], ["N", 0.8333, 0.5, 0.322], ["N", 0.0, 0.8333, 0.322], ["N", 1.0, 0.3333, 0.322], ["H", 0.3333, 1.0, 0.3027], ["H", 0.1667, 0.1667, 0.3027], ["H", 0.3333, 0.5, 0.3027], ["H", 0.5, 0.8333, 0.3027], ["H", 0.6667, 0.6667, 0.3027], ["H", 0.6667, 0.1667, 0.3027], ["H", 0.8333, 0.5, 0.3027], ["H", 0.0, 0.8333, 0.3027], ["H", 1.0, 0.3333, 0.3027], ["Ga", 0.9948, 0.4965, 0.9988], ["Ga", 0.163, 0.8283, 0.0082], ["Ga", 0.0241, 0.0177, 0.999], ["Ga", 0.1747, 0.3378, 0.013], ["Ga", 0.3335, 0.674, 0.9987], ["Ga", 0.3254, 0.1528, 0.9969], ["Ga", 0.5036, 0.4917, 0.9993], ["Ga", 0.6661, 0.8383, 0.9955], ["Ga", 0.4999, 0.0186, 0.0004], ["Ga", 0.6345, 0.3006, 0.9998], ["Ga", 0.8283, 0.6666, 0.9992], ["Ga", 0.832, 0.1607, 0.998], ["N", 0.1613, 0.6595, 0.0124], ["N", 0.3258, 0.9947, 0.014], ["N", 0.1732, 0.1718, 0.0162], ["N", 0.3414, 0.5092, 0.0111], ["N", 0.5008, 0.8431, 0.01], ["N", 0.4877, 0.3249, 0.0134], ["N", 0.6629, 0.6692, 0.0102], ["N", 0.841, 0.9975, 0.0095], ["N", 0.676, 0.1648, 0.0138], ["N", 0.8206, 0.4898, 0.0091], ["N", 0.9972, 0.8339, 0.0114], ["N", 0.0012, 0.333, 0.0117], ["Ga", 0.1663, 0.6637, 0.05], ["Ga", 0.3349, 0.002, 0.0505], ["Ga", 0.1674, 0.1629, 0.0517], ["Ga", 0.34, 0.5061, 0.0502], ["Ga", 0.502, 0.8363, 0.0479], ["Ga", 0.4982, 0.3321, 0.0494], ["Ga", 0.6662, 0.6681, 0.0481], ["Ga", 0.834, 0.9993, 0.0476], ["Ga", 0.6681, 0.1667, 0.0499], ["Ga", 0.8301, 0.4978, 0.0479], ["Ga", 0.9973, 0.8335, 0.0498], ["Ga", 0.9948, 0.3323, 0.0499], ["N", 0.0, 0.5, 0.0612], ["N", 0.1667, 0.8333, 0.0612], ["N", 0.0, 0.0, 0.0612], ["N", 0.1667, 0.3333, 0.0612], ["N", 0.3333, 0.6667, 0.0612], ["N", 0.3333, 0.1667, 0.0612], ["N", 0.5, 0.5, 0.0612], ["N", 0.6667, 0.8333, 0.0612], ["N", 0.5, 0.0, 0.0612], ["N", 0.6667, 0.3333, 0.0612], ["N", 0.8333, 0.6667, 0.0612], ["N", 0.8333, 0.1667, 0.0612], ["Ga", 0.0, 0.5, 0.0982], ["Ga", 0.1667, 0.8333, 0.0982], ["Ga", 0.0, 0.0, 0.0982], ["Ga", 0.1667, 0.3333, 0.0982], ["Ga", 0.3333, 0.6667, 0.0982], ["Ga", 0.3333, 0.1667, 0.0982], ["Ga", 0.5, 0.5, 0.0982], ["Ga", 0.6667, 0.8333, 0.0982], ["Ga", 0.5, 0.0, 0.0982], ["Ga", 0.6667, 0.3333, 0.0982], ["Ga", 0.8333, 0.6667, 0.0982], ["Ga", 0.8333, 0.1667, 0.0982], ["N", 0.1667, 0.6667, 0.1103], ["N", 0.3333, 1.0, 0.1103], ["N", 0.1667, 0.1667, 0.1103], ["N", 0.3333, 0.5, 0.1103], ["N", 0.5, 0.8333, 0.1103], ["N", 0.5, 0.3333, 0.1103], ["N", 0.6667, 0.6667, 0.1103], ["N", 0.8333, 1.0, 0.1103], ["N", 0.6667, 0.1667, 0.1103], ["N", 0.8333, 0.5, 0.1103], ["N", 0.0, 0.8333, 0.1103], ["N", 1.0, 0.3333, 0.1103], ["Ga", 0.1667, 0.6667, 0.1473], ["Ga", 0.3333, 1.0, 0.1473], ["Ga", 0.1667, 0.1667, 0.1473], ["Ga", 0.3333, 0.5, 0.1473], ["Ga", 0.5, 0.8333, 0.1473], ["Ga", 0.5, 0.3333, 0.1473], ["Ga", 0.6667, 0.6667, 0.1473], ["Ga", 0.8333, 1.0, 0.1473], ["Ga", 0.6667, 0.1667, 0.1473], ["Ga", 0.8333, 0.5, 0.1473], ["Ga", 0.0, 0.8333, 0.1473], ["Ga", 1.0, 0.3333, 0.1473], ["N", 0.0, 0.5, 0.1594], ["N", 0.1667, 0.8333, 0.1594], ["N", 0.0, 0.0, 0.1594], ["N", 0.1667, 0.3333, 0.1594], ["N", 0.3333, 0.6667, 0.1594], ["N", 0.3333, 0.1667, 0.1594], ["N", 0.5, 0.5, 0.1594], ["N", 0.6667, 0.8333, 0.1594], ["N", 0.5, 0.0, 0.1594], ["N", 0.6667, 0.3333, 0.1594], ["N", 0.8333, 0.6667, 0.1594], ["N", 0.8333, 0.1667, 0.1594], ["Ga", 0.0, 0.5, 0.1964], ["Ga", 0.1667, 0.8333, 0.1964], ["Ga", 0.0, 0.0, 0.1964], ["Ga", 0.1667, 0.3333, 0.1964], ["Ga", 0.3333, 0.6667, 0.1964], ["Ga", 0.3333, 0.1667, 0.1964], ["Ga", 0.5, 0.5, 0.1964], ["Ga", 0.6667, 0.8333, 0.1964], ["Ga", 0.5, 0.0, 0.1964], ["Ga", 0.6667, 0.3333, 0.1964], ["Ga", 0.8333, 0.6667, 0.1964], ["Ga", 0.8333, 0.1667, 0.1964], ["N", 0.1667, 0.6667, 0.2085], ["N", 0.3333, 1.0, 0.2085], ["N", 0.1667, 0.1667, 0.2085], ["N", 0.3333, 0.5, 0.2085], ["N", 0.5, 0.8333, 0.2085], ["N", 0.5, 0.3333, 0.2085], ["N", 0.6667, 0.6667, 0.2085], ["N", 0.8333, 1.0, 0.2085], ["N", 0.6667, 0.1667, 0.2085], ["N", 0.8333, 0.5, 0.2085], ["N", 0.0, 0.8333, 0.2085], ["N", 1.0, 0.3333, 0.2085], ["H", 0.3333, 1.0, 0.2278], ["H", 0.1667, 0.1667, 0.2278], ["H", 0.3333, 0.5, 0.2278], ["H", 0.5, 0.8333, 0.2278], ["H", 0.6667, 0.6667, 0.2278], ["H", 0.6667, 0.1667, 0.2278], ["H", 0.8333, 0.5, 0.2278], ["H", 0.0, 0.8333, 0.2278], ["H", 1.0, 0.3333, 0.2278], ["O", 0.9826, 0.9697, 0.9112], ["La", 0.8336, 0.4316, 0.8801], ["Sr", 0.4683, 0.9195, 0.9433], ["O", 0.3238, 0.6444, 0.6799], ["Sr", 0.0885, 0.3162, 0.9595], ["O", 0.9184, 0.173, 0.8225], ["Sr", 0.1627, 0.702, 0.7047], ["La", 0.1911, 0.3179, 0.8864], ["O", 0.0227, 0.4763, 0.5676], ["O", 0.0325, 0.6384, 0.6673], ["O", 0.8714, 0.9053, 0.7845], ["O", 0.8262, 0.8478, 0.726], ["La", 0.9387, 0.0939, 0.7163], ["Sr", 0.462, 0.2622, 0.5855], ["Sr", 0.7963, 0.0098, 0.9291], ["N", 0.5108, 0.4912, 0.6775], ["O", 0.5176, 0.1943, 0.7978], ["La", 0.9169, 0.0626, 0.6486], ["O", 0.2437, 0.6068, 0.8117], ["N", 0.9934, 0.156, 0.5555], ["O", 0.4812, 0.2064, 0.7414], ["O", 0.1297, 0.1613, 0.6836], ["La", 0.2984, 0.1311, 0.7113], ["Sr", 0.7442, 0.4152, 0.8133], ["O", 0.2467, 0.922, 0.7279], ["Sr", 0.9256, 0.3774, 0.6723], ["O", 0.0047, 0.4912, 0.9636], ["La", 0.1287, 0.9382, 0.8813], ["N", 0.3979, 0.7114, 0.568], ["O", 0.3684, 0.8776, 0.6297], ["Sr", 0.2933, 0.8385, 0.5863], ["La", 0.1629, 0.6313, 0.929], ["N", 0.9446, 0.547, 0.8438], ["O", 0.0552, 0.9353, 0.8403], ["N", 0.9971, 0.2819, 0.6304], ["Sr", 0.1916, 0.6364, 0.6371], ["Sr", 0.8874, 0.2466, 0.5876], ["O", 0.8475, 0.1667, 0.9632], ["O", 0.5477, 0.9204, 0.768], ["Sr", 0.6467, 0.7711, 0.7606], ["La", 0.4005, 0.9995, 0.7675], ["O", 0.6286, 0.2655, 0.8546], ["N", 0.1663, 0.085, 0.9695], ["O", 0.2232, 0.8789, 0.9249], ["N", 0.3258, 0.3087, 0.813], ["O", 0.7346, 0.3724, 0.6978], ["La", 0.7761, 0.4569, 0.948], ["La", 0.0537, 0.4135, 0.8328], ["O", 0.6905, 0.8756, 0.6326], ["La", 0.5827, 0.3528, 0.658], ["O", 0.6115, 0.7875, 0.8426], ["La", 0.862, 0.3978, 0.7394], ["Sr", 0.5883, 0.6993, 0.5893], ["Sr", 0.0759, 0.1007, 0.8066], ["O", 0.9592, 0.3076, 0.8757], ["Sr", 0.2521, 0.4726, 0.5821], ["Sr", 0.613, 0.1205, 0.7096], ["Sr", 0.3265, 0.4781, 0.7106], ["O", 0.8474, 0.6788, 0.9642], ["La", 0.4028, 0.1735, 0.836], ["La", 0.8606, 0.5435, 0.5863], ["N", 0.0594, 0.416, 0.7132], ["Sr", 0.4771, 0.6167, 0.9403], ["N", 0.1181, 0.4801, 0.7339], ["La", 0.5112, 0.6794, 0.6566], ["La", 0.0139, 0.8617, 0.7532], ["O", 0.3196, 0.6804, 0.9643], ["La", 0.4238, 0.5619, 0.8244], ["Sr", 0.1344, 0.6066, 0.7732], ["O", 0.9357, 0.5807, 0.9155], ["O", 0.8082, 0.1634, 0.7396], ["Sr", 0.2599, 0.0047, 0.645], ["N", 0.2619, 0.3777, 0.9262], ["O", 0.7802, 0.1001, 0.681], ["O", 0.6448, 0.8441, 0.9605], ["O", 0.3935, 0.2365, 0.6293], ["O", 0.4514, 0.1096, 0.6768], ["O", 0.6893, 0.3148, 0.5689], ["Sr", 0.7079, 0.5833, 0.713], ["O", 0.3777, 0.7211, 0.9136], ["O", 0.4675, 0.4661, 0.5689], ["Sr", 0.8041, 0.7748, 0.8237], ["O", 0.629, 0.0057, 0.8987], ["O", 0.13, 0.1083, 0.7413], ["O", 0.3728, 0.5583, 0.6234], ["O", 0.2955, 0.1694, 0.8836], ["Sr", 0.0271, 0.9391, 0.5855], ["Sr", 0.4347, 0.7843, 0.8721], ["N", 0.2544, 0.0172, 0.5616], ["O", 0.7369, 0.4959, 0.6246], ["Sr", 0.5868, 0.0204, 0.6455], ["O", 0.0548, 0.722, 0.6069], ["O", 0.627, 0.5572, 0.8006], ["O", 0.1739, 0.8471, 0.7843], ["O", 0.2877, 0.5103, 0.8605], ["O", 0.3282, 0.9401, 0.8591], ["O", 0.5154, 0.4522, 0.965], ["Sr", 0.5032, 0.1265, 0.8914], ["La", 0.0345, 0.8754, 0.9452], ["O", 0.8243, 0.7153, 0.5676], ["Sr", 0.7768, 0.1155, 0.7841], ["Sr", 0.7709, 0.0712, 0.8589], ["Sr", 0.1555, 0.7765, 0.8278], ["O", 0.902, 0.3955, 0.7845], ["O", 0.0349, 0.9646, 0.6305], ["Sr", 0.2492, 0.3283, 0.6454], ["Sr", 0.9114, 0.7156, 0.6427], ["La", 0.4655, 0.3635, 0.7744], ["N", 0.4992, 0.1528, 0.9739], ["La", 0.3822, 0.2544, 0.9401], ["O", 0.5119, 0.5317, 0.7424], ["O", 0.946, 0.6368, 0.7374], ["O", 0.6095, 0.332, 0.918]]}, "structure_after_r2scan": {"lattice_angstrom": [[9.567, 5.524, 0.0], [-9.567, 5.524, 0.0], [0.0, 0.0, 52.888]], "sites_fractional": [["Ga", 0.0049, 0.5012, 0.5324], ["Ga", 0.1759, 0.8587, 0.5311], ["Ga", 0.0005, 0.0208, 0.5293], ["Ga", 0.1484, 0.3126, 0.5287], ["Ga", 0.3365, 0.6712, 0.5348], ["Ga", 0.3233, 0.145, 0.5308], ["Ga", 0.4882, 0.4883, 0.5332], ["Ga", 0.6696, 0.8411, 0.534], ["Ga", 0.5062, 0.9983, 0.5234], ["Ga", 0.6705, 0.3294, 0.5335], ["Ga", 0.8288, 0.6737, 0.532], ["Ga", 0.8532, 0.1643, 0.5288], ["N", 0.1672, 0.6775, 0.5213], ["N", 0.343, 0.9993, 0.5146], ["N", 0.1749, 0.1654, 0.5157], ["N", 0.3221, 0.4919, 0.5206], ["N", 0.4998, 0.8288, 0.5178], ["N", 0.4977, 0.3225, 0.5213], ["N", 0.6568, 0.6597, 0.5201], ["N", 0.8284, 0.9936, 0.5154], ["N", 0.678, 0.1676, 0.5199], ["N", 0.8342, 0.5035, 0.5213], ["N", 0.9991, 0.8432, 0.5203], ["N", 0.0001, 0.3407, 0.5162], ["Ga", 0.1676, 0.6686, 0.4832], ["Ga", 0.333, 0.9999, 0.4791], ["Ga", 0.1679, 0.1668, 0.4801], ["Ga", 0.3319, 0.4991, 0.4828], ["Ga", 0.5001, 0.83, 0.4811], ["Ga", 0.4993, 0.332, 0.483], ["Ga", 0.6646, 0.666, 0.4828], ["Ga", 0.8318, 0.998, 0.48], ["Ga", 0.6702, 0.1692, 0.4813], ["Ga", 0.8341, 0.5011, 0.4829], ["Ga", 0.9994, 0.8346, 0.4823], ["Ga", 0.0006, 0.3353, 0.4803], ["N", 0.0, 0.5, 0.4693], ["N", 0.1667, 0.8333, 0.4693], ["N", 0.0, 0.0, 0.4693], ["N", 0.1667, 0.3333, 0.4693], ["N", 0.3333, 0.6667, 0.4693], ["N", 0.3333, 0.1667, 0.4693], ["N", 0.5, 0.5, 0.4693], ["N", 0.6667, 0.8333, 0.4693], ["N", 0.5, 0.0, 0.4693], ["N", 0.6667, 0.3333, 0.4693], ["N", 0.8333, 0.6667, 0.4693], ["N", 0.8333, 0.1667, 0.4693], ["Ga", 0.0, 0.5, 0.4323], ["Ga", 0.1667, 0.8333, 0.4323], ["Ga", 0.0, 0.0, 0.4323], ["Ga", 0.1667, 0.3333, 0.4323], ["Ga", 0.3333, 0.6667, 0.4323], ["Ga", 0.3333, 0.1667, 0.4323], ["Ga", 0.5, 0.5, 0.4323], ["Ga", 0.6667, 0.8333, 0.4323], ["Ga", 0.5, 0.0, 0.4323], ["Ga", 0.6667, 0.3333, 0.4323], ["Ga", 0.8333, 0.6667, 0.4323], ["Ga", 0.8333, 0.1667, 0.4323], ["N", 0.1667, 0.6667, 0.4202], ["N", 0.3333, 1.0, 0.4202], ["N", 0.1667, 0.1667, 0.4202], ["N", 0.3333, 0.5, 0.4202], ["N", 0.5, 0.8333, 0.4202], ["N", 0.5, 0.3333, 0.4202], ["N", 0.6667, 0.6667, 0.4202], ["N", 0.8333, 1.0, 0.4202], ["N", 0.6667, 0.1667, 0.4202], ["N", 0.8333, 0.5, 0.4202], ["N", 0.0, 0.8333, 0.4202], ["N", 1.0, 0.3333, 0.4202], ["Ga", 0.1667, 0.6667, 0.3832], ["Ga", 0.3333, 1.0, 0.3832], ["Ga", 0.1667, 0.1667, 0.3832], ["Ga", 0.3333, 0.5, 0.3832], ["Ga", 0.5, 0.8333, 0.3832], ["Ga", 0.5, 0.3333, 0.3832], ["Ga", 0.6667, 0.6667, 0.3832], ["Ga", 0.8333, 1.0, 0.3832], ["Ga", 0.6667, 0.1667, 0.3832], ["Ga", 0.8333, 0.5, 0.3832], ["Ga", 0.0, 0.8333, 0.3832], ["Ga", 1.0, 0.3333, 0.3832], ["N", 0.0, 0.5, 0.3711], ["N", 0.1667, 0.8333, 0.3711], ["N", 0.0, 0.0, 0.3711], ["N", 0.1667, 0.3333, 0.3711], ["N", 0.3333, 0.6667, 0.3711], ["N", 0.3333, 0.1667, 0.3711], ["N", 0.5, 0.5, 0.3711], ["N", 0.6667, 0.8333, 0.3711], ["N", 0.5, 0.0, 0.3711], ["N", 0.6667, 0.3333, 0.3711], ["N", 0.8333, 0.6667, 0.3711], ["N", 0.8333, 0.1667, 0.3711], ["Ga", 0.0, 0.5, 0.3341], ["Ga", 0.1667, 0.8333, 0.3341], ["Ga", 0.0, 0.0, 0.3341], ["Ga", 0.1667, 0.3333, 0.3341], ["Ga", 0.3333, 0.6667, 0.3341], ["Ga", 0.3333, 0.1667, 0.3341], ["Ga", 0.5, 0.5, 0.3341], ["Ga", 0.6667, 0.8333, 0.3341], ["Ga", 0.5, 0.0, 0.3341], ["Ga", 0.6667, 0.3333, 0.3341], ["Ga", 0.8333, 0.6667, 0.3341], ["Ga", 0.8333, 0.1667, 0.3341], ["N", 0.1667, 0.6667, 0.322], ["N", 0.3333, 1.0, 0.322], ["N", 0.1667, 0.1667, 0.322], ["N", 0.3333, 0.5, 0.322], ["N", 0.5, 0.8333, 0.322], ["N", 0.5, 0.3333, 0.322], ["N", 0.6667, 0.6667, 0.322], ["N", 0.8333, 1.0, 0.322], ["N", 0.6667, 0.1667, 0.322], ["N", 0.8333, 0.5, 0.322], ["N", 0.0, 0.8333, 0.322], ["N", 1.0, 0.3333, 0.322], ["H", 0.3333, 1.0, 0.3027], ["H", 0.1667, 0.1667, 0.3027], ["H", 0.3333, 0.5, 0.3027], ["H", 0.5, 0.8333, 0.3027], ["H", 0.6667, 0.6667, 0.3027], ["H", 0.6667, 0.1667, 0.3027], ["H", 0.8333, 0.5, 0.3027], ["H", 0.0, 0.8333, 0.3027], ["H", 1.0, 0.3333, 0.3027], ["Ga", 0.9946, 0.5008, 0.9988], ["Ga", 0.1692, 0.8295, 0.9965], ["Ga", 0.0234, 0.0158, 0.9999], ["Ga", 0.1744, 0.3368, 0.0125], ["Ga", 0.3274, 0.6643, 0.9994], ["Ga", 0.3238, 0.1535, 0.9978], ["Ga", 0.5072, 0.4933, 0.999], ["Ga", 0.6629, 0.8392, 0.9957], ["Ga", 0.4974, 0.0182, 0.0006], ["Ga", 0.6364, 0.3012, 0.999], ["Ga", 0.8342, 0.6768, 0.9986], ["Ga", 0.8362, 0.164, 0.9979], ["N", 0.1609, 0.6606, 0.0123], ["N", 0.3238, 0.994, 0.0134], ["N", 0.1725, 0.1716, 0.0167], ["N", 0.3438, 0.5055, 0.0123], ["N", 0.4959, 0.8394, 0.0098], ["N", 0.4892, 0.3254, 0.0131], ["N", 0.6642, 0.6717, 0.0102], ["N", 0.8397, 0.9983, 0.0097], ["N", 0.677, 0.1645, 0.0136], ["N", 0.8192, 0.4931, 0.0087], ["N", 0.0033, 0.8365, 0.0113], ["N", 0.0026, 0.3355, 0.0116], ["Ga", 0.1658, 0.6673, 0.0487], ["Ga", 0.3314, 0.9989, 0.0492], ["Ga", 0.1673, 0.1633, 0.0519], ["Ga", 0.3399, 0.5058, 0.05], ["Ga", 0.5004, 0.8356, 0.0477], ["Ga", 0.4979, 0.3317, 0.0491], ["Ga", 0.667, 0.6685, 0.0478], ["Ga", 0.834, 0.999, 0.0475], ["Ga", 0.668, 0.1666, 0.0495], ["Ga", 0.8296, 0.4986, 0.0474], ["Ga", 0.0016, 0.8336, 0.0482], ["Ga", 0.9953, 0.3334, 0.0496], ["N", 0.0, 0.5, 0.0612], ["N", 0.1667, 0.8333, 0.0612], ["N", 0.0, 0.0, 0.0612], ["N", 0.1667, 0.3333, 0.0612], ["N", 0.3333, 0.6667, 0.0612], ["N", 0.3333, 0.1667, 0.0612], ["N", 0.5, 0.5, 0.0612], ["N", 0.6667, 0.8333, 0.0612], ["N", 0.5, 0.0, 0.0612], ["N", 0.6667, 0.3333, 0.0612], ["N", 0.8333, 0.6667, 0.0612], ["N", 0.8333, 0.1667, 0.0612], ["Ga", 0.0, 0.5, 0.0982], ["Ga", 0.1667, 0.8333, 0.0982], ["Ga", 0.0, 0.0, 0.0982], ["Ga", 0.1667, 0.3333, 0.0982], ["Ga", 0.3333, 0.6667, 0.0982], ["Ga", 0.3333, 0.1667, 0.0982], ["Ga", 0.5, 0.5, 0.0982], ["Ga", 0.6667, 0.8333, 0.0982], ["Ga", 0.5, 0.0, 0.0982], ["Ga", 0.6667, 0.3333, 0.0982], ["Ga", 0.8333, 0.6667, 0.0982], ["Ga", 0.8333, 0.1667, 0.0982], ["N", 0.1667, 0.6667, 0.1103], ["N", 0.3333, 1.0, 0.1103], ["N", 0.1667, 0.1667, 0.1103], ["N", 0.3333, 0.5, 0.1103], ["N", 0.5, 0.8333, 0.1103], ["N", 0.5, 0.3333, 0.1103], ["N", 0.6667, 0.6667, 0.1103], ["N", 0.8333, 1.0, 0.1103], ["N", 0.6667, 0.1667, 0.1103], ["N", 0.8333, 0.5, 0.1103], ["N", 0.0, 0.8333, 0.1103], ["N", 1.0, 0.3333, 0.1103], ["Ga", 0.1667, 0.6667, 0.1473], ["Ga", 0.3333, 1.0, 0.1473], ["Ga", 0.1667, 0.1667, 0.1473], ["Ga", 0.3333, 0.5, 0.1473], ["Ga", 0.5, 0.8333, 0.1473], ["Ga", 0.5, 0.3333, 0.1473], ["Ga", 0.6667, 0.6667, 0.1473], ["Ga", 0.8333, 1.0, 0.1473], ["Ga", 0.6667, 0.1667, 0.1473], ["Ga", 0.8333, 0.5, 0.1473], ["Ga", 0.0, 0.8333, 0.1473], ["Ga", 1.0, 0.3333, 0.1473], ["N", 0.0, 0.5, 0.1594], ["N", 0.1667, 0.8333, 0.1594], ["N", 0.0, 0.0, 0.1594], ["N", 0.1667, 0.3333, 0.1594], ["N", 0.3333, 0.6667, 0.1594], ["N", 0.3333, 0.1667, 0.1594], ["N", 0.5, 0.5, 0.1594], ["N", 0.6667, 0.8333, 0.1594], ["N", 0.5, 0.0, 0.1594], ["N", 0.6667, 0.3333, 0.1594], ["N", 0.8333, 0.6667, 0.1594], ["N", 0.8333, 0.1667, 0.1594], ["Ga", 0.0, 0.5, 0.1964], ["Ga", 0.1667, 0.8333, 0.1964], ["Ga", 0.0, 0.0, 0.1964], ["Ga", 0.1667, 0.3333, 0.1964], ["Ga", 0.3333, 0.6667, 0.1964], ["Ga", 0.3333, 0.1667, 0.1964], ["Ga", 0.5, 0.5, 0.1964], ["Ga", 0.6667, 0.8333, 0.1964], ["Ga", 0.5, 0.0, 0.1964], ["Ga", 0.6667, 0.3333, 0.1964], ["Ga", 0.8333, 0.6667, 0.1964], ["Ga", 0.8333, 0.1667, 0.1964], ["N", 0.1667, 0.6667, 0.2085], ["N", 0.3333, 1.0, 0.2085], ["N", 0.1667, 0.1667, 0.2085], ["N", 0.3333, 0.5, 0.2085], ["N", 0.5, 0.8333, 0.2085], ["N", 0.5, 0.3333, 0.2085], ["N", 0.6667, 0.6667, 0.2085], ["N", 0.8333, 1.0, 0.2085], ["N", 0.6667, 0.1667, 0.2085], ["N", 0.8333, 0.5, 0.2085], ["N", 0.0, 0.8333, 0.2085], ["N", 1.0, 0.3333, 0.2085], ["H", 0.3333, 1.0, 0.2278], ["H", 0.1667, 0.1667, 0.2278], ["H", 0.3333, 0.5, 0.2278], ["H", 0.5, 0.8333, 0.2278], ["H", 0.6667, 0.6667, 0.2278], ["H", 0.6667, 0.1667, 0.2278], ["H", 0.8333, 0.5, 0.2278], ["H", 0.0, 0.8333, 0.2278], ["H", 1.0, 0.3333, 0.2278], ["O", 0.9879, 0.9952, 0.9066], ["La", 0.8572, 0.4469, 0.8788], ["Sr", 0.4943, 0.9638, 0.9415], ["O", 0.4023, 0.7106, 0.6781], ["Sr", 0.1044, 0.3455, 0.958], ["O", 0.9265, 0.1649, 0.8234], ["Sr", 0.2123, 0.732, 0.701], ["La", 0.2065, 0.3335, 0.8862], ["O", 0.0014, 0.4596, 0.5671], ["O", 0.0604, 0.648, 0.6665], ["O", 0.8742, 0.9117, 0.7837], ["O", 0.8214, 0.8331, 0.7247], ["La", 0.927, 0.0719, 0.7151], ["Sr", 0.4509, 0.2555, 0.5857], ["Sr", 0.8047, 0.0147, 0.9309], ["N", 0.4865, 0.4487, 0.6786], ["O", 0.5274, 0.2068, 0.7966], ["La", 0.9065, 0.0558, 0.6471], ["O", 0.2574, 0.6175, 0.8111], ["N", 0.002, 0.165, 0.5549], ["O", 0.4766, 0.2066, 0.7406], ["O", 0.1074, 0.1265, 0.6815], ["La", 0.2914, 0.1278, 0.7114], ["Sr", 0.7576, 0.4251, 0.8121], ["O", 0.2374, 0.9147, 0.7293], ["Sr", 0.9321, 0.3797, 0.6719], ["O", 0.9899, 0.4937, 0.9634], ["La", 0.1459, 0.9582, 0.8813], ["N", 0.3614, 0.6863, 0.5696], ["O", 0.3664, 0.883, 0.6281], ["Sr", 0.2939, 0.8456, 0.5859], ["La", 0.1694, 0.6798, 0.9364], ["N", 0.9598, 0.5515, 0.8416], ["O", 0.0565, 0.9376, 0.8402], ["N", 0.9925, 0.2791, 0.6293], ["Sr", 0.2043, 0.6387, 0.6339], ["Sr", 0.8685, 0.2266, 0.5869], ["O", 0.8622, 0.1742, 0.9635], ["O", 0.5477, 0.9242, 0.7663], ["Sr", 0.6501, 0.7717, 0.761], ["La", 0.4039, 0.0087, 0.7683], ["O", 0.6394, 0.3079, 0.8531], ["N", 0.1669, 0.0959, 0.9701], ["O", 0.252, 0.9485, 0.9231], ["N", 0.33, 0.3222, 0.8118], ["O", 0.7425, 0.3694, 0.6976], ["La", 0.7787, 0.4804, 0.9469], ["La", 0.0608, 0.4113, 0.8308], ["O", 0.6888, 0.8551, 0.6336], ["La", 0.579, 0.3295, 0.6592], ["O", 0.6321, 0.8, 0.8441], ["La", 0.8891, 0.3985, 0.7411], ["Sr", 0.5701, 0.6951, 0.5869], ["Sr", 0.0854, 0.1005, 0.8062], ["O", 0.9717, 0.3168, 0.8739], ["Sr", 0.2279, 0.448, 0.5827], ["Sr", 0.6198, 0.1299, 0.7125], ["Sr", 0.3563, 0.5152, 0.7104], ["O", 0.8542, 0.7034, 0.9634], ["La", 0.4143, 0.1951, 0.8365], ["La", 0.8544, 0.5315, 0.5886], ["N", 0.0891, 0.4449, 0.7108], ["Sr", 0.4704, 0.6201, 0.9401], ["N", 0.143, 0.5138, 0.7314], ["La", 0.5304, 0.6417, 0.6524], ["La", 0.0129, 0.8558, 0.7537], ["O", 0.2919, 0.6147, 0.9658], ["La", 0.4369, 0.579, 0.8253], ["Sr", 0.1517, 0.6238, 0.7737], ["O", 0.9506, 0.6033, 0.9147], ["O", 0.8165, 0.1618, 0.7404], ["Sr", 0.2537, 0.9979, 0.6451], ["N", 0.2748, 0.3739, 0.925], ["O", 0.78, 0.0977, 0.6813], ["O", 0.6363, 0.851, 0.961], ["O", 0.3918, 0.2273, 0.6298], ["O", 0.4377, 0.0826, 0.6793], ["O", 0.678, 0.3096, 0.5689], ["Sr", 0.7057, 0.5643, 0.7158], ["O", 0.371, 0.7439, 0.9169], ["O", 0.4567, 0.4581, 0.5681], ["Sr", 0.8139, 0.7782, 0.8235], ["O", 0.6433, 0.0159, 0.8989], ["O", 0.1187, 0.0983, 0.7398], ["O", 0.3583, 0.5354, 0.624], ["O", 0.3113, 0.1884, 0.8786], ["Sr", 0.0171, 0.9252, 0.5846], ["Sr", 0.4483, 0.7991, 0.8745], ["N", 0.2512, 0.0179, 0.5606], ["O", 0.7349, 0.5029, 0.629], ["Sr", 0.5457, 0.9511, 0.6571], ["O", 0.055, 0.7174, 0.6069], ["O", 0.6362, 0.5684, 0.7994], ["O", 0.1768, 0.8563, 0.7853], ["O", 0.3158, 0.5348, 0.8615], ["O", 0.3444, 0.9552, 0.8583], ["O", 0.5266, 0.4614, 0.9646], ["Sr", 0.5247, 0.1466, 0.8886], ["La", 0.0464, 0.9053, 0.9445], ["O", 0.8305, 0.6956, 0.5674], ["Sr", 0.7825, 0.1065, 0.7856], ["Sr", 0.8217, 0.0554, 0.8637], ["Sr", 0.1678, 0.7849, 0.8291], ["O", 0.9295, 0.3939, 0.7858], ["O", 0.033, 0.9644, 0.6289], ["Sr", 0.2386, 0.3055, 0.6462], ["Sr", 0.9242, 0.7189, 0.6439], ["La", 0.4714, 0.3721, 0.7751], ["N", 0.5087, 0.1566, 0.9733], ["La", 0.3875, 0.2526, 0.9401], ["O", 0.5132, 0.5392, 0.7429], ["O", 0.9117, 0.6175, 0.7436], ["O", 0.615, 0.3351, 0.9182]]}, "definitions": "The barrier for holes is the channel's valence edge less the insulator's, and that for electrons is the insulator's conduction edge less the channel's. By our own rule, the glass's valence edge passes over one filled level for every 20 anions, which in oxides usually puts it 0.2 to 0.7 eV under the highest, and with nitrogen can put it further. Its conduction edge passes over up to as many empty levels that are spread over fewer than ten atoms.", "run_times": ["r²SCAN and HSE06 on the channel's crystal (4 atoms): 11 s on 16 vCPUs (Intel Xeon).", "melt, quench and vibrations of the glass with PET-MAD, 6 runs (94 atoms): 2,348 to 2,632 s each on 4 vCPUs (AMD EPYC).", "r²SCAN relaxation of the glass in the DFT code, 6 runs (94 atoms): 159 to 2,312 s each on 16 vCPUs (AMD EPYC, Intel Xeon).", "levels of the glass in the DFT code, once with HSE06 and twice with dielectric-dependent PBE0, 6 runs (94 atoms): 285 to 1,768 s each on 16 vCPUs (AMD EPYC, Intel Xeon).", "melt and quench of the insulator on the channel with PET-MAD, 10 runs (281 atoms): 845 to 4,415 s each on 16 vCPUs (AMD EPYC, Intel Xeon).", "r²SCAN relaxation of the stack in the DFT code, 10 runs (371 atoms): 680 to 1,372 s each on 16 vCPUs (AMD EPYC, Intel Xeon)."]}